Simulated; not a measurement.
{"formula": "Hf3Ag4", "space_group": "I4/mmm", "property": "Bader charges", "method": {"name": "r²SCAN, with Bader's analysis of an all-electron density by linearised augmented plane waves (LAPW), on the structure that was relaxed by PAW", "program": "The DFT code, after a first analysis in the DFT code", "known_error": "LAPW is used since a first analysis by PAW showed a very flat density between the atoms. There a small change of the density can create, remove or multiply the electrons outside the atoms, and the DFT code warns that even a small error or strain can change an atom's charge by over 1 e. We give no figure for LAPW's own error, and these values are for one functional, one volume and one k-mesh, and for its default basis. A larger basis can still change or remove a faint maximum."}, "notes": ["Sites are numbered by element in the order of the structure's list, and are given only where an element's atoms differ by 0.05 e or more.", "A Bader charge is not an oxidation state: in a salt it's usually smaller, and in an alloy it also counts how the atoms share the space.", "Our own script averages the atoms' charges, and gives any maximum of the density on a bond between two like atoms of a non-metal or metalloid to those atoms.", "Electrons between the atoms, as in an electride, count as an atom's unless the density has a maximum there.", "The values leave out spin–orbit coupling.", "The remaining notes are on the crystal's structure and ground state.", "r²SCAN can give a metal moments that are too large, or that the real one lacks, and can choose the wrong order."], "caution": "The crystal's structure or ground state is in some doubt; see the notes after the results.", "values": {"mean_charges_e": {"Hf": 1.07, "Ag": -0.77}, "charges_of_unlike_sites_e": {"Hf1": 1.53, "Hf2": 0.84}, "mean_basin_volumes_Å3": {"Hf": 17.1, "Ag": 20.2}, "electrons_outside_the_atoms_per_formula_unit": 0.13}, "structure": {"cell": {"a": 3.462, "c": 22.101}, "sites": [["Hf", "2a", 0, 0, 0], ["Hf", "4e", 0, 0, 0.2916], ["Ag", "4e", 0, 0, 0.1363], ["Ag", "4e", 0, 0, 0.4299]], "relaxed_in": "r²SCAN", "starting_structure": "a calculated one, made by putting other elements into a structure from the Materials Project or the Crystallography Open Database and relaxing it with the learned potential PET-OMat"}, "ground_state": {"method": "r²SCAN", "program": "dft", "energy_above_hull_meV_per_atom": 27, "magnetic_order": "antiferromagnetic", "kind_of_order_is_decided_in_this_method": false}, "notes_on_the_results": {"notes": ["The density has maxima away from the nuclei, whose 0.13 electrons per formula unit belong to no atom.", "Those maxima are faint: on the way to a nearby nucleus the density falls by at most 0.21%. The charges of a formula unit's atoms add up to the electrons outside the atoms, and so depend on them too.", "No other run in this record confirms LAPW's figures.", "The LAPW run was spin-polarised, and its cell of 14 atoms ended with an absolute magnetisation of 0.96 μB, for the first analysis's 0.96. Its warning lost_moment compares with the moments that it began with.", "The remaining notes are on the crystal's structure and ground state.", "The magnetic order is undecided, since the lowest states are too close to rank with confidence."]}, "run_times": {"this_property": ["r²SCAN single point with Bader charges (14 atoms, 392 k-points, spin-polarised): 99 s on 16 vCPUs (AMD EPYC).", "r²SCAN all-electron LAPW single point with Bader charges (14 atoms, 392 k-points, spin-polarised): 8.3 min on 4 vCPUs (Intel Xeon).", "Together these used 60 vCPU-minutes."]}}